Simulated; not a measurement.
{"formula": "CrRhBr6", "space_group": "C2", "property": "refractive index and optical absorption", "method": {"name": "r²SCAN+U+rVV10 by independent particles, moved to HSE06's gap, without excitons, local fields, phonons or spin–orbit coupling", "program": "dft", "known_error": "We have no test on magnets, and in our tests on 54 other crystals with direct gaps over 1.2 eV, it missed the refractive index measured below the gap by 3% on average."}, "notes": ["In a magnet one shift for all transitions is crude, and those within an ion's own shell, which colour many such crystals, are missing. Local fields would lower the index and the absorption most for light polarised perpendicular to its layers. In our tests on four layered semiconductors, that index less the one within the layers was 0.2 to 0.6 too high, so a large birefringence may be half the real one, and a small one many times too small or of the wrong sign.", "The onsets share the error of HSE06's gap. In our tests on 44 magnetic insulators of 3d metals, HSE06 missed the measured gap, mostly an edge of absorption, by 0.7 eV on average, and was usually too wide.", "Coordinates of k are in the reciprocal axes of the conventional cell.", "The remaining notes are on the crystal's structure and ground state.", "In our tests on five chlorides and bromides, the gap in r²SCAN with a U was up to 1.5 eV too narrow.", "r²SCAN+U+rVV10 can choose the wrong magnetic order, or give one to a crystal that really has none."], "caution": "The crystal's structure or ground state is in some doubt; see the notes after the results.", "structure": {"cell": {"a": 6.304, "b": 10.911, "c": 6.426, "beta": 108.17}, "sites": [["Cr", "2a", 0, 0, 0], ["Rh", "2a", 0, 0.6668, 0], ["Br", "4c", 0.2237, 0.8322, 0.2357], ["Br", "4c", 0.253, 0.0089, 0.7668], ["Br", "4c", 0.2494, 0.659, 0.767]], "relaxed_in": "r²SCAN+U+rVV10 (U = 1 eV on Cr)", "starting_structure": "a calculated one from the Open Quantum Materials Database"}, "values": {"refractive_index_at_long_wavelengths": 2.32, "electronic_permittivity": 5.37, "refractive_index_at_589_nm": 2.5, "refractive_index_at_589_nm_by_polarisation": {"nearly perpendicular to the ab plane": 2.38, "at 4° from a": 2.56, "along b": 2.56}, "birefringence_at_long_wavelengths": 0.136, "birefringence_at_589_nm": 0.186, "abbe_number": 7.7, "onset_of_direct_absorption_at_1_per_μm_eV": 2.85, "onset_above_band_gap_eV": 0.17, "onset_of_direct_absorption_at_10_per_μm_eV": 3.1, "direct_absorption_at_589_nm_per_μm": 0, "efficiency_of_an_ideal_solar_cell_0.5_μm_thick_by_direct_absorption_percent": 6.1}, "ground_state": {"method": "r²SCAN+U+rVV10", "program": "dft", "energy_above_hull_meV_per_atom": 4, "magnetic_order": "ferromagnetic", "kind_of_order_is_decided_in_this_method": false}, "notes_on_the_results": {"notes": ["Every transition is moved up by 1.09 eV, which makes the least direct gap 2.78 eV, as in HSE06. The band gap in HSE06 is 2.68 eV, and without phonons nothing is absorbed between the two.", "The transition across r²SCAN+U+rVV10's least direct gap, at the zone-boundary point k = (0, 1, 0), is weak: its Kane energy 2|p|²/m is 0.03 eV, as a mean over polarisations. The first transition at that point whose mean Kane energy is 1 eV or more lies 1.24 eV higher.", "The polarisations' onsets lie close together: their spread, from where one reaches 1 per μm to where all do, is 0.04 eV.", "Up to 10 eV, the mean ε₂, smoothed by 0.1 eV, has peaks of 4.2 at 3.3 eV, 6.5 at 4.1 eV, 7.2 at 4.8 eV and 4.5 at 6.2 eV.", "Sunlight (AM1.5G) offers 4.2 mA/cm² above the band gap of 2.68 eV, of which a film 500 nm thick on a mirror, with no reflection at its front, absorbs 2.8 by direct transitions. With only the radiative loss of a perfect absorber with that gap, a film's efficiency would be 6.1%.", "The remaining notes are on the crystal's structure and ground state.", "The magnetic order is undecided, since the lowest states are too close to rank with confidence.", "The gap depends on the order: in r²SCAN+U+rVV10 and on the same k-points, another state, with opposed spins and no net moment, has a gap that is 0.13 eV wider."]}, "run_times": {"this_property": ["HSE06 single point with band energies (8 atoms, 36 k-points, bands at 7 k-points, spin-polarised): 28 s on 16 vCPUs (Intel Xeon).", "r²SCAN+U+rVV10 single point with independent-particle optics (8 atoms, 288 k-points, 87 bands, k·p interpolation between the k-points, spin-polarised): 84 s on 16 vCPUs (Intel Xeon).", "r²SCAN+U+rVV10 single point with independent-particle optics (8 atoms, 288 k-points, 1 k-point for the optics, 25 empty bands, spin-polarised): 58 s on 16 vCPUs (Intel Xeon).", "Together these used 45 vCPU-minutes."]}}